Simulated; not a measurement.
{"formula": "Ba2Co(BO3)2", "space_group": "C2/m", "property": "magnetic ground state among collinear orders", "method": {"name": "r²SCAN+U (U = 2.3 eV on Co)", "program": "dft", "known_error": "On oxides and halides with a U in our tests, it told rightly whether a magnet has a net moment or is an antiferromagnet in 158 of 184, missed measured ordered moments by 0.3 μB on average, and gave an order to 10 of 11 that really have none. Its competing phases and elements may have used any of our builds. Put on one zero, their energies agreed within 0.13 meV per atom in nine of ten, but about one magnetic run in fifty ended in another state."}, "notes": ["The moments are spins alone, and a site's is that within a sphere whose radius is about 0.4 of its atom's shortest bond.", "In our tests on oxides, the gap in r²SCAN with a U missed measured ones by 0.5 eV on average, and was about as often too wide as too narrow."], "caution": "Some of these results are doubtful; see the notes after them.", "structure": {"cell": {"a": 9.435, "b": 5.296, "c": 6.264, "beta": 117.88}, "sites": [["Ba", "4i", 0.2165, 0, 0.6753], ["Co", "2a", 0, 0, 0], ["B", "4i", 0.4236, 0, 0.23], ["O", "4i", 0.269, 0, 0.1992], ["O", "8j", 0.0024, 0.2739, 0.2449]], "relaxed_in": "r²SCAN+U (U = 2.3 eV on Co)", "starting_structure": "a calculated one from the Open Quantum Materials Database"}, "values": {"magnetic_order": "antiferromagnetic", "kind_of_order_is_decided_in_this_method": true, "net_moment_μB_per_formula_unit": 0.0, "site_moments_μB": {"Co": [2.64, -2.64]}, "list_of_orders": [{"order": "the ground state's order (spins opposed in all of the Co–Co pairs at 5.30 Å, half at 5.41 Å and all at 6.26 Å)", "energy_meV_per_magnetic_atom": -4.6}, {"order": "spins opposed in all of the Co–Co pairs at 5.30 Å, half at 5.41 Å and none at 6.26 Å", "energy_meV_per_magnetic_atom": -4.3}, {"order": "spins opposed in none of the Co–Co pairs at 5.30 Å, all at 5.41 Å and all at 6.26 Å", "energy_meV_per_magnetic_atom": -2.4}, {"order": "spins opposed in none of the Co–Co pairs at 5.30 Å, all at 5.41 Å and none at 6.26 Å", "energy_meV_per_magnetic_atom": -2.2}, {"order": "parallel spins", "energy_meV_per_magnetic_atom": 0}]}, "ground_state": {"method": "r²SCAN+U", "program": "dft", "energy_above_hull_meV_per_atom": 0}, "notes_on_the_results": {"notes": ["By their coarse meshes of k-points, the list's energies can be several meV off.", "Spins are opposed in all of the Co–Co pairs at 5.30 Å and in half at 5.41 Å. The spins form alternating (1 1 −1) layers, 4.0 Å apart.", "This is the lowest state found from seven collinear starts. The list's distances and energies, per Co, are from rougher runs with fewer k-points, on the structure relaxed from parallel spins. With the full k-points, and relaxed only where that promised a gain, this state lies 4.6 meV per Co below parallel spins. Relaxing this order promised next to no gain, so its structure is the one to which the parallel start relaxed. The list leaves out further states, from −0.4 up.", "The electrons with a U may settle in several states, and this is the lowest that a search found in this cell."]}}